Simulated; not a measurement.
{"formula": "Pd2GeSb", "space_group": "Pmc2_1", "property": "optical response and colour of a metal", "method": {"name": "r²SCAN", "program": "dft", "known_error": "In our tests on 21 metals, its reflectance near 633 nm missed the measured one by 4 percentage points in the median, but by 19 to 28 in copper, TiN and AuAl₂, and in an earlier test by 38 in VN."}, "notes": ["The spectrum is that of independent particles, without local fields or spin–orbit coupling. The free electrons' damping isn't calculated, but taken as 0.1 eV. The transitions between bands are smeared by 0.1 eV, and their lifetimes, which would smooth peaks and dips, are left out.", "A reflectance is a flat surface's at normal incidence, and the colour is that of its mirror reflection in daylight. They and ε are means over polarisations. The film is free-standing and has that mean ε, and the sunlight is AM1.5G. The sphere is far smaller than the wavelength, and a value for a range is a mean over photon energy.", "The lowest plasmon is taken as the first energy at which ε₁ rises through zero with an ε₂ under 2, or under 5 if that zero is sharp. The strongest peak of energy loss can lie far higher. Over 8 eV ε₁ often grazes zero, so the plasmon can be many eV wide, and another zero could have counted. Its energy hasn't been tested against measurement."], "values": {"unscreened_plasma_energy_of_free_electrons_eV": 5.72, "least_unscreened_plasma_energy_over_polarisations_eV": 4.79, "polarisation_of_plasmon_and_onset": "along a", "lowest_plasmon_eV": 16.08, "interband_onset_eV": null, "reflectance_percent": {"450 nm": 56, "550 nm": 57, "633 nm": 59, "650 nm": 59}, "permittivity_at_633_nm": {"ε1": -5.4, "ε2": 18}, "interband_ε2": {"0.5 eV": 68, "0.75 eV": 40, "1 eV": 32, "1.25 eV": 24, "1.5 eV": 20, "2 eV": 17, "3 eV": 12, "5 eV": 7.9}, "plasmonic_quality_−ε1/ε2_at_633_nm": 0.3, "colour_CIELAB": {"L*": 80, "a*": 1, "b*": 1, "C*": 2}, "sunlight_absorbed_by_an_opaque_piece_percent": 36, "daylight_through_a_10_nm_film_percent": 26, "width_of_hyperbolic_range_eV": 0.0, "absorption_of_a_small_sphere_in_water_um2_per_um3": {"400 to 700 nm": 17, "700 to 1350 nm": 5.4}, "mean_interband_ε2_from_800_to_2500_nm": 34}, "structure": {"cell": {"a": 3.896, "b": 6.629, "c": 5.739}, "sites": [["Pd", "2a", 0, 0.0607, 0], ["Pd", "2b", 0.5, 0.4609, 0.0037], ["Ge", "2a", 0, 0.3459, 0.2872], ["Sb", "2b", 0.5, 0.1665, 0.69]], "relaxed_in": "r²SCAN", "starting_structure": "a calculated one from the Open Quantum Materials Database"}, "ground_state": {"method": "r²SCAN", "program": "dft", "energy_above_hull_meV_per_atom": 73, "magnetic_order": "none"}, "notes_on_the_results": {"notes": ["The free electrons' plasma energy is 5.72 eV (6.5 along a, 5.8 along b and 4.8 along c). The plasmon is given for light polarised along a, where the crystal conducts best. That polarisation's ε₁ first rises through zero at 9.21 eV, but with an ε₂ of 2.4 that is too damped to count as a plasmon. With such a loss a zero counts only if its width is under a fifth of its energy, and this one's width is 5.04 eV. The lowest zero that is sharp, or has little loss, is the plasmon at 16.08 eV.", "For light polarised along a, the ε₂ of the transitions between bands is already over 1 at 0.3 eV, the lowest energy that is looked at, so no onset is given. A clear window, in which it stays under 1 just above the plasmon, is looked for only where the plasmon lies under 5 eV.", "At 633 nm, by axis, ε is −14 + 18i along a, −4.1 + 19i along b and 1.6 + 17i along c. Depending on the polarisation, it reflects 69% along a, 57% along b and 50% along c, a contrast of 20 points by the unrounded values.", "The absorption of a small sphere of it in water has no strong, clear peak between 0.5 and 5 eV, but rises to 65 μm² per μm³ by 5 eV. The sphere's plasmon needs ε₁ near −3.5 and a small ε₂.", "From 1.66 eV to 2.67 eV, ε₁ is negative for one polarisation and positive for another. But to count as hyperbolic it has to be larger in size than ε₂ in both, and no such range is 0.05 eV wide. Within that stretch it comes nearest at 2.20 eV, where ε is −10 + 15i along a, −3.8 + 17i along b and 4.1 + 18i along c."]}, "run_times": {"this_property": ["r²SCAN single point with independent-particle optics (8 atoms, 400 k-points, 200-point k-mesh for the optics, 132 bands, k·p interpolation between the k-points): 2.4 min on 4 vCPUs (Intel Xeon)."]}}